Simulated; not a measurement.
{"material": "amorphous SiO₂/largely crystalline HfO₂ with an oxide layer of Mo", "family": "dipole layers between amorphous silica and largely crystalline hafnia", "design": {"dopant": "Mo", "codopant": null, "share": 50}, "added_cations_1e14_per_cm2": {"Mo": 7.26}, "method": "Learned potentials made this structure. NEP89 quenched the two films, and PET-MAD relaxed them, and then, with every mass set to 25 u, melted the middle of the stack at 5000 K, held it at 3200 K for 4.5 ps, cooled it to 1400 K in 9 ps and then to 100 K, and relaxed it. r²SCAN at 500 eV (PAW, Γ point, dipole correction) then relaxed it for up to 12 steps, towards 0.12 eV/Å. Atoms tagged 0 stayed where the potentials put them, and those tagged 2 moved as one body. The undoped stacks' and crystalline oxides' values were calculated beforehand in the DFT code, with the same PAW files. A threshold shift is the vacuum step of a blank, which is the same stack with a layer of HfO₂, less this stack's.", "check_against_measurements": "This method missed its check: for six elements, differences between mean shifts were 0.32 V off, where 0.25 was allowed and predicting no change gives 0.44. That supports a large change's direction, and not its size. The other quantities are unchecked. No measured shift was compared for Mo.", "limits": "There is no silicon channel, gate metal or fixed charge, and the layer was put at the interface by hand. The potentials have no explicit long-range electrostatics. PET-MAD's energies favour large dipoles more than r²SCAN's do, so it probably exaggerates differences between layers. The slab's free faces can set its gap. The melt's height is fixed by an assumed volume for each oxide, which the added thickness mostly repeats.", "note": "This is one small glass. Its step scatters from glass to glass by 0.6 to 1.2 V, depending on the layer, so only the mean of many is a prediction. A state's shares are as the DFT code divides it among the atoms, and another division would give other shares.", "zero_of_the_shifts": "The blank only adds HfO₂ to HfO₂, which should shift nothing, yet its vacuum step lies 0.26 ± 0.05 V from that of the stack with no layer, for an unknown cause. So the zero of these shifts is unsure by about that much, and those from the blank were mostly more negative than the measured ones. This layer's mean shift is negative from the blank and positive from the stack with no layer, so the calculation doesn't show which way it moves a threshold.", "threshold_shift_of_all_cells_V": {"mean": -0.252, "standard_error": 0.083, "cells": 124, "mean_from_the_stack_with_no_layer": 0.008}, "r2SCAN": {"vacuum_step_hafnia_less_silica_eV": -0.687, "slab_gap_eV": 1.457, "highest_filled_state_shares": {"O": 0.93, "Si": 0.0, "Hf": 0.06, "Mo": 0.0}, "lowest_empty_state_shares": {"O": 0.38, "Si": 0.01, "Hf": 0.0, "Mo": 0.61}, "threshold_shift_V": -1.174, "largest_force_left_eV_per_angstrom": 0.093, "dopants": {"Mo": {"effective_coordination_number": 4.03, "oxygen_bond_angstrom": 1.792, "share_of_its_oxygens_on_Si": 0.13, "share_of_its_oxygens_on_Hf": 0.55}}, "Si_O_Si_bridges": 46, "oxygens_on_one_Si": 4, "O_O_bonds": 0}, "structure_from_the_learned_potentials": {"cell_angstrom": [10.5, 10.5, 31.0], "elements": "O O O O Si O Si O O O O O Si O O Si Si Si O Si Si O O O Si O Si O O Si O O O Si O O O O O Si Si O O Si O O O O O Si Si O O O O O O Si Si O Si O O O Si Si O O Si O O Si O Hf Hf O O O O O O O O O O O O Hf O O Hf Hf O O O Hf Hf O O Hf O Hf Hf O Hf Hf Hf Hf O O Hf O Hf O O O O O O O O O O Hf O O O O Hf Hf Hf Hf O O O O Hf O Hf O O Hf O O O O Mo O O Mo O Mo O Mo O O O O O O O Mo O Mo O O Mo O O O O O O O O Mo", "tags": "01001111001000010100011011110001001000001110110010001011111100011010110121211222221112211222122211121112112111222212111121112122211212222221211111111111111111111111111111111111", "positions_angstrom": [[7.958, 3.794, 7.661], [6.112, 8.488, 10.059], [5.118, 6.359, 5.361], [9.864, 5.05, 6.11], [2.891, 9.747, 9.526], [0.762, 2.892, 9.741], [3.396, 4.505, 10.87], [2.593, 2.558, 14.284], [9.252, 0.925, 7.812], [0.346, 1.408, 5.679], [4.584, 3.678, 11.577], [6.62, 9.999, 7.675], [1.799, 3.466, 8.623], [5.679, 4.941, 7.45], [5.818, 0.955, 5.502], [0.479, 8.066, 12.189], [1.825, 1.175, 6.357], [6.1, 8.507, 11.701], [1.164, 7.209, 6.568], [4.845, 2.131, 6.053], [5.746, 4.946, 5.817], [6.396, 3.554, 9.705], [6.788, 2.198, 11.888], [1.703, 10.051, 6.362], [0.905, 1.416, 10.376], [4.714, 7.922, 12.337], [7.855, 6.123, 11.636], [6.795, 4.93, 11.826], [5.318, 7.782, 7.691], [0.31, 5.913, 7.142], [3.46, 8.271, 6.016], [2.102, 4.2, 11.815], [8.858, 8.914, 8.841], [5.643, 9.071, 8.624], [2.952, 8.8, 10.794], [2.117, 8.838, 8.441], [7.311, 4.863, 5.352], [4.976, 3.59, 5.301], [1.847, 2.175, 7.645], [2.095, 8.552, 6.843], [9.342, 7.458, 9.451], [0.588, 9.655, 12.428], [7.708, 0.542, 10.024], [9.296, 1.217, 6.183], [10.034, 7.628, 13.448], [3.158, 3.906, 9.382], [4.357, 10.012, 8.942], [9.771, 6.56, 8.167], [8.198, 6.498, 10.096], [6.4, 3.652, 8.134], [5.002, 7.804, 6.091], [8.697, 2.614, 5.607], [10.407, 7.738, 10.685], [8.28, 0.032, 5.633], [10.276, 0.325, 10.007], [8.791, 0.573, 12.427], [3.606, 6.11, 10.824], [8.957, 0.026, 9.117], [7.4, 0.723, 11.62], [1.902, 7.289, 12.434], [6.719, 10.214, 6.038], [3.318, 1.574, 5.779], [5.481, 2.404, 7.563], [0.728, 1.676, 11.977], [10.361, 0.55, 12.76], [8.514, 4.124, 6.164], [2.291, 0.681, 9.966], [6.064, 8.851, 5.413], [6.168, 3.556, 11.286], [7.261, 7.509, 12.246], [1.253, 4.799, 7.874], [3.314, 7.493, 11.639], [6.257, 2.42, 23.876], [8.547, 9.817, 21.399], [7.721, 2.417, 25.268], [9.268, 7.505, 18.111], [2.724, 7.08, 21.442], [1.004, 5.92, 23.879], [1.004, 9.424, 23.875], [1.006, 2.423, 23.885], [8.979, 9.433, 23.678], [3.768, 7.674, 25.634], [3.932, 9.364, 20.858], [1.608, 0.334, 18.216], [6.575, 9.777, 20.322], [6.574, 4.165, 25.698], [3.731, 9.434, 23.679], [0.204, 9.069, 18.529], [0.073, 4.127, 14.086], [3.766, 4.172, 25.645], [5.144, 7.668, 24.169], [7.726, 5.917, 25.267], [0.845, 2.594, 20.541], [1.329, 7.673, 25.687], [8.982, 2.421, 23.686], [5.138, 0.67, 24.168], [0.211, 3.728, 18.878], [9.007, 2.76, 19.525], [7.798, 3.974, 21.726], [10.388, 0.673, 24.17], [4.987, 1.07, 21.925], [5.07, 4.848, 17.494], [2.042, 9.065, 21.807], [6.579, 7.668, 25.694], [6.353, 2.599, 21.5], [7.463, 6.127, 21.872], [7.726, 9.422, 25.264], [2.59, 2.321, 21.619], [10.095, 0.591, 22.086], [10.337, 9.629, 16.529], [2.476, 5.92, 25.264], [6.253, 9.419, 23.879], [2.475, 2.421, 25.273], [9.014, 4.172, 25.642], [10.344, 4.295, 22.156], [1.322, 0.67, 25.697], [4.253, 3.016, 17.64], [6.935, 4.097, 17.891], [9.287, 9.931, 19.589], [6.156, 1.93, 19.638], [9.013, 0.669, 25.643], [0.366, 7.713, 22.146], [2.173, 0.531, 22.138], [1.049, 5.861, 21.53], [6.571, 0.67, 25.693], [3.408, 1.073, 16.347], [3.764, 0.673, 25.641], [1.325, 4.174, 25.699], [10.391, 7.673, 24.166], [9.478, 2.49, 21.542], [4.164, 5.73, 21.186], [10.39, 4.17, 24.173], [1.362, 8.973, 20.03], [8.981, 5.923, 23.682], [9.018, 7.674, 25.635], [3.733, 5.918, 23.682], [2.475, 9.425, 25.263], [3.731, 2.425, 23.687], [5.138, 4.166, 24.173], [8.234, 7.855, 21.693], [6.255, 5.916, 23.882], [7.475, 2.312, 18.203], [7.81, 5.896, 19.837], [3.71, 6.123, 16.633], [6.723, 6.462, 17.286], [8.016, 10.235, 15.19], [4.985, 2.105, 15.715], [7.771, 1.215, 21.664], [9.418, 4.763, 17.61], [9.439, 0.416, 15.759], [2.554, 4.454, 21.604], [5.01, 0.054, 20.185], [9.111, 1.698, 16.963], [2.241, 6.976, 16.053], [8.322, 5.878, 15.031], [10.478, 0.971, 14.331], [1.671, 2.938, 17.791], [4.474, 0.125, 18.489], [3.42, 1.806, 19.891], [2.576, 5.282, 14.419], [5.63, 6.964, 21.829], [8.224, 6.063, 18.123], [5.143, 4.134, 22.069], [1.856, 3.932, 13.638], [2.688, 8.217, 15.017], [0.498, 6.302, 15.502], [2.875, 1.542, 18.03], [5.132, 1.392, 14.197], [5.257, 3.85, 15.482], [0.604, 5.455, 19.671], [1.602, 7.751, 17.49], [9.171, 5.549, 12.401], [6.399, 10.046, 12.109], [4.588, 5.389, 19.323], [6.403, 1.502, 16.647], [9.76, 5.908, 14.188]]}, "structure_after_r2SCAN": {"cell_angstrom": [10.5, 10.5, 31.0], "elements": "O O O O Si O Si O O O O O Si O O Si Si Si O Si Si O O O Si O Si O O Si O O O Si O O O O O Si Si O O Si O O O O O Si Si O O O O O O Si Si O Si O O O Si Si O O Si O O Si O Hf Hf O O O O O O O O O O O O Hf O O Hf Hf O O O Hf Hf O O Hf O Hf Hf O Hf Hf Hf Hf O O Hf O Hf O O O O O O O O O O Hf O O O O Hf Hf Hf Hf O O O O Hf O Hf O O Hf O O O O Mo O O Mo O Mo O Mo O O O O O O O Mo O Mo O O Mo O O O O O O O O Mo", "tags": "01001111001000010100011011110001001000001110110010001011111100011010110121211222221112211222122211121112112111222212111121112122211212222221211111111111111111111111111111111111", "positions_angstrom": [[7.958, 3.794, 7.661], [6.114, 8.49, 10.059], [5.118, 6.359, 5.361], [9.864, 5.05, 6.11], [2.898, 9.727, 9.545], [0.797, 2.862, 9.773], [3.4, 4.451, 10.91], [2.409, 2.34, 14.347], [9.252, 0.925, 7.812], [0.346, 1.408, 5.679], [4.604, 3.615, 11.572], [6.62, 9.999, 7.675], [1.799, 3.466, 8.623], [5.679, 4.941, 7.45], [5.818, 0.955, 5.502], [0.493, 8.014, 12.209], [1.825, 1.175, 6.357], [6.114, 8.504, 11.704], [1.164, 7.209, 6.568], [4.845, 2.131, 6.053], [5.746, 4.946, 5.817], [6.415, 3.533, 9.701], [6.827, 2.195, 11.907], [1.703, 10.051, 6.362], [0.915, 1.392, 10.443], [4.734, 7.913, 12.343], [7.854, 6.111, 11.628], [6.774, 4.934, 11.808], [5.318, 7.782, 7.691], [0.31, 5.913, 7.142], [3.46, 8.271, 6.016], [2.135, 4.119, 11.878], [8.858, 8.914, 8.841], [5.643, 9.071, 8.624], [2.97, 8.728, 10.769], [2.117, 8.838, 8.441], [7.311, 4.863, 5.352], [4.976, 3.59, 5.301], [1.847, 2.175, 7.645], [2.095, 8.552, 6.843], [9.342, 7.452, 9.459], [0.591, 9.605, 12.413], [7.734, 0.543, 10.04], [9.296, 1.217, 6.183], [10.058, 7.569, 13.475], [3.15, 3.907, 9.398], [4.357, 10.012, 8.942], [9.771, 6.56, 8.167], [8.19, 6.492, 10.085], [6.4, 3.652, 8.134], [5.002, 7.804, 6.091], [8.697, 2.614, 5.607], [10.411, 7.693, 10.702], [8.28, 0.032, 5.633], [10.302, 0.316, 10.002], [8.805, 0.542, 12.452], [3.62, 6.055, 10.881], [8.976, 0.026, 9.126], [7.424, 0.714, 11.638], [1.93, 7.271, 12.474], [6.719, 10.214, 6.038], [3.318, 1.574, 5.779], [5.481, 2.404, 7.563], [0.702, 1.623, 12.057], [10.358, 0.468, 12.859], [8.514, 4.124, 6.164], [2.305, 0.651, 10.036], [6.064, 8.851, 5.413], [6.188, 3.536, 11.284], [7.284, 7.509, 12.236], [1.253, 4.799, 7.874], [3.336, 7.456, 11.663], [5.972, 1.673, 24.138], [8.257, 9.108, 21.593], [7.437, 1.67, 25.53], [9.081, 6.844, 18.352], [2.426, 6.388, 21.681], [0.719, 5.173, 24.141], [0.72, 8.678, 24.137], [0.722, 1.676, 24.147], [8.695, 8.686, 23.94], [3.484, 6.927, 25.896], [3.525, 8.718, 20.984], [1.397, -0.351, 18.33], [6.219, 9.058, 20.592], [6.29, 3.419, 25.96], [3.447, 8.687, 23.941], [-0.131, 8.523, 18.695], [0.025, 4.051, 14.05], [3.482, 3.425, 25.907], [4.86, 6.921, 24.431], [7.442, 5.17, 25.529], [0.6, 1.86, 20.804], [1.045, 6.926, 25.949], [8.698, 1.674, 23.948], [4.854, -0.077, 24.43], [-0.019, 2.982, 19.144], [8.763, 2.033, 19.776], [7.521, 3.245, 21.958], [10.104, -0.074, 24.432], [4.631, 0.392, 22.114], [4.867, 4.197, 17.834], [1.684, 8.356, 22.028], [6.295, 6.921, 25.956], [6.088, 1.873, 21.754], [7.199, 5.41, 22.15], [7.442, 8.675, 25.526], [2.397, 1.565, 21.881], [9.815, -0.177, 22.308], [9.977, 9.096, 16.638], [2.192, 5.173, 25.526], [5.969, 8.672, 24.141], [2.19, 1.674, 25.535], [8.729, 3.425, 25.904], [10.061, 3.549, 22.416], [1.038, -0.077, 25.959], [4.053, 2.367, 17.912], [6.708, 3.406, 18.284], [8.896, 9.348, 19.728], [5.925, 1.182, 19.886], [8.729, -0.077, 25.905], [0.067, 6.957, 22.405], [1.883, -0.178, 22.432], [0.772, 5.111, 21.8], [6.286, -0.077, 25.955], [3.202, 0.548, 16.459], [3.48, -0.074, 25.903], [1.041, 3.427, 25.961], [10.107, 6.926, 24.428], [9.226, 1.749, 21.792], [3.874, 5.028, 21.513], [10.106, 3.423, 24.435], [0.88, 8.346, 20.291], [8.696, 5.176, 23.944], [8.734, 6.927, 25.897], [3.449, 5.171, 23.944], [2.191, 8.678, 25.525], [3.447, 1.678, 23.949], [4.854, 3.42, 24.435], [7.926, 7.156, 21.949], [5.971, 5.169, 24.144], [7.235, 1.608, 18.457], [7.65, 5.223, 20.123], [3.414, 5.467, 17.042], [6.556, 5.746, 17.532], [7.896, 10.005, 15.091], [4.784, 1.575, 15.914], [7.472, 0.469, 21.961], [9.206, 4.088, 17.852], [9.307, 0.009, 15.84], [2.281, 3.717, 21.901], [4.683, -0.631, 20.372], [8.916, 1.179, 17.135], [2.18, 6.551, 16.333], [8.269, 5.814, 15.001], [10.422, 0.674, 14.471], [1.467, 2.247, 18.052], [4.239, -0.547, 18.632], [3.154, 1.058, 20.089], [2.543, 5.05, 14.557], [5.353, 6.247, 22.131], [8.048, 5.385, 18.405], [4.859, 3.389, 22.34], [1.804, 3.768, 13.682], [2.924, 7.787, 15.475], [0.437, 6.136, 15.533], [2.681, 0.862, 18.206], [4.952, 1.007, 14.336], [5.052, 3.331, 15.78], [0.355, 4.703, 19.938], [1.416, 7.305, 17.717], [9.166, 5.52, 12.38], [6.409, 10.042, 12.106], [4.377, 4.693, 19.662], [6.19, 0.909, 16.818], [9.725, 5.848, 14.191]]}, "run_times": ["melt and quench of 2 cells with the learned potential PET-MAD, 64 runs (176 atoms): 2,245 to 7,920 s each on 4 vCPUs (AMD EPYC, Intel Xeon).", "r²SCAN relaxation, 128 runs (176 atoms): 134 to 1,519 s each on 16 vCPUs (AMD EPYC, Intel Xeon).", "HSE06 single point, 4 runs (176 atoms): 613 to 1,022 s each on 16 vCPUs (AMD EPYC, Intel Xeon)."]}